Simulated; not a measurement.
{"formula": "Rb2AsBr5", "space_group": "I4mm", "property": "electric field gradients and quadrupole couplings", "method": {"name": "r²SCAN+rVV10", "program": "dft", "known_error": "In our tests on 74 crystals, 83 quadrupole couplings of various elements lay typically 10% from the measured ones, and within 25% four times in five, though small ones can be far off."}, "notes": ["The gradients are for atoms at rest. Vzz is the tensor's principal value of largest size. A coupling is the size of eQVzz/h, for the isotope's tabulated quadrupole moment Q (Stone, IAEA, INDC(NDS)-0833, 2021). A site's number counts its element's sites in the structure's order.", "The remaining notes are on the crystal's structure and ground state.", "The gap of a halide in r²SCAN+rVV10 is typically 25 to 35% too narrow, by our tests."], "values": {"sites": {"Rb": {"Vzz_1e21_V_per_m2": 0.93, "asymmetry": 0.66, "isotope": "87Rb", "quadrupole_coupling_size_MHz": 3.0, "highest_NQR_line_MHz": 1.61}, "As": {"Vzz_1e21_V_per_m2": -7.63, "asymmetry": 0.0, "isotope": "75As", "quadrupole_coupling_size_MHz": 57.3, "highest_NQR_line_MHz": 28.7}, "Br1": {"Vzz_1e21_V_per_m2": 59.2, "asymmetry": 0.0, "Vzz_axis": "along c (towards a neighbouring As)", "isotope": "79Br", "quadrupole_coupling_size_MHz": 442, "highest_NQR_line_MHz": 221}, "Br2": {"Vzz_1e21_V_per_m2": 26.8, "asymmetry": 0.04, "Vzz_axis": "at right angles to c (towards a neighbouring As)", "isotope": "79Br", "quadrupole_coupling_size_MHz": 200, "highest_NQR_line_MHz": 99.9}}}, "structure": {"cell": {"a": 7.789, "c": 9.278}, "sites": [["Rb", "4b", 0, 0.5, 0], ["As", "2a", 0, 0, 0.2403], ["Br", "2a", 0, 0, 0.9874], ["Br", "8c", 0.241, 0.241, 0.2501]], "relaxed_in": "r²SCAN+rVV10", "starting_structure": "a calculated one from the Open Quantum Materials Database"}, "ground_state": {"method": "r²SCAN+rVV10", "program": "dft", "energy_above_hull_meV_per_atom": 31, "magnetic_order": "none"}, "notes_on_the_results": {"notes": ["By Löwdin's projections, Br1's p orbital along the axis of Vzz holds 1.35 electrons, and the two across it 1.93 each on average; Br2's p orbital along the axis of Vzz holds 1.63 electrons, and the two across it 1.94 each on average. These counts move charge from anions to cations, so they compare only between sites with like neighbours, and to about 0.03 electron. In our tests such counts followed large changes of a gradient, but not always those of about 10%."]}, "run_times": {"this_property": ["r²SCAN+rVV10 single point with electric field gradients (8 atoms, 5×5×5 k-mesh): 21 s on 4 vCPUs (Intel Xeon).", "r²SCAN+rVV10 single point (8 atoms, 5×5×5 k-mesh): 24 s on 4 vCPUs (Intel Xeon).", "Together these used 3.0 vCPU-minutes."]}}